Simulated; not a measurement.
{"step": "SiH3SiHSiH3* → SiH3SiH* + SiH3*", "face": "tetragonal MoSi₂(110)", "about": "Part of a network of reactions for the thermal atomic layer deposition of MoSi2 on itself. The slab was cut from the crystal at rev-vdW-DF2's lattice (a = 3.215, c = 7.867 Å), and is 6.8 Å thick, with its lowest 50% of atoms held and Mo and Si outermost. In rev-vdW-DF2 its surface energy is 8% above that of the lowest face that was tried, (112), at chemical potentials midway between those of the film's equilibria with its two neighbouring solids. In rev-vdW-DF2's tests of this slab with Cl, CO and an adatom, a finer k-mesh than the energies' moved an energy of adsorption by up to 0.005 eV (0.2%), a wider cell (where the site was the same) by 0.007 eV (0.3%), and more held layers by 0.04 eV (2.1%), where the percentages are of those energies' mean size. The film is taken to be this form of the crystal, though it may grow in another, or be amorphous.", "method": "Plane-wave PAW DFT in our DFT code. rev-vdW-DF2 made the structures and vibrations, from starts that learned potentials proposed, and r²SCAN+rVV10, optB88-vdW and RPBE are single points on those structures. optB88-vdW is close kin to rev-vdW-DF2, so their agreement shows little, and RPBE has no dispersion, so it binds large fragments too weakly. A star marks what is adsorbed. Each fragment is alone in its cell on a clean face, where a film that grows is crowded and rough. Energies are electronic, with no zero-point energy unless they say so. The slab is Mo28Si56, with its lowest 42 atoms held, in a cell of 1.25 nm² by 22.5 Å, with a dipole correction. Its k-mesh is 2×2 shifted for structures and 3×3 for energies, which are extrapolated from a Gaussian smearing of 0.2 eV. Each energy had a search for lower electronic states. rev-vdW-DF2's also tested for a magnet, and the other methods have spin only where it found one. Wavenumbers are with the slab held still, so by the reduced mass the stretch of a bond to one of its atoms is too low, by up to about half where that atom is much the lighter. Reactants and products are each at their lowest found, and apart, from runs that aren't among those timed here. Atoms count as bonded within 1.22 times the sum of their covalent radii plus 0.1 Å, and hollows of different stacking aren't told apart.", "search": "The learned potential PET-MAD began 18 scans and 40 guesses with the bonds half made, and refined the lowest, which it also tried at 24 other places. Another learned potential climbed from 32 copies of the lowest tops. DFT tried 2 of the lowest paths, and a lower one may exist. Moves between sites and conformers are taken to be faster than the step. One calculator jumped between all these structures, which is the likely cause of any warning on its trajectory's energy.", "known_errors": ["Against 15 barriers of small molecules on Ru, Rh, Ir and NiAl, derived from measurements (three are those of functionals that match molecular beams, one of them RPBE), the mean absolute error was 0.41 eV (46% of the mean size) in rev-vdW-DF2, 0.50 (55%) in r²SCAN+rVV10, 0.35 (39%) in optB88-vdW and 0.16 (18%) in RPBE. On average rev-vdW-DF2 put the 7 from the gas 0.56 eV (77%) too low, the 5 splittings on the surface 0.29 eV (31%) too low and the 3 recombinations 0.28 eV (22%) too high. In rev-vdW-DF2, 29 differences between them of over 0.2 eV (0.87 on average) were 58% off, and 86% had the right sign. So rev-vdW-DF2 missed our pass mark (0.2 eV and 25%, with differences under 50% off and 85% right in sign). RPBE met it. Trends between faces are barely tested. No measured case had a halogen, a precursor or a large ligand, or was on Mo or a silicide.", "A random 162 steps were searched again on PET-MAD alone, about three times as hard and from another seed. In rev-vdW-DF2 its top was over 0.1 eV lower (about 14% of a typical barrier) in 24, and that much higher in 11. Only 10 of the lower ones were converged saddles that lead to the products, and those were at most 0.5 eV lower.", "As a test of the program alone, VASP made r²SCAN+rVV10 single points on the same structures for 1099 steps of smaller fragments without spin. Its barriers differed from our DFT code's by a mean 0.004 eV (0.6% of their mean size), and by at most 0.03."], "outcome": "The top is a saddle that was converged on DFT's forces, with a negative curvature along its mode. DFT relaxations from its two sides gave the structures before and after it. Those could stop at 0.05 eV/Å, so either may be a shelf and no true minimum.", "top_above_the_reactants_eV": {"rev-vdW-DF2": 0.45, "r²SCAN+rVV10": 0.47, "optB88-vdW": 0.48, "RPBE": 0.53, "range": "0.08 eV, 17% of their mean size (0.03 eV without RPBE)"}, "reaction_energy_eV": {"rev-vdW-DF2": 0.05, "r²SCAN+rVV10": 0.11, "optB88-vdW": -0.01, "RPBE": 0.05, "range": "0.12 eV, of values near zero (0.12 eV without RPBE)", "signs": "too near zero to tell"}, "rates": {"about": "By transition-state theory, at kT/h over the highest in free energy of the top and the two sides, with no tunnelling, diffusion or count of equivalent paths. Where two fragments meet, a constant is per site, and is to be multiplied by both coverages. The adsorbate's atoms vibrate harmonically on a rigid slab, with imaginary modes and those under 50 cm⁻¹ raised to that, which understates the entropy of what is loosely bound.", "°C": [200, 300, 400], "forward": {"rev-vdW-DF2_zero_point_change_to_the_top_eV": -0.04, "rev-vdW-DF2_prefactor_over_the_top_at_300_°C_per_s": "6.3e+12", "log10_rate_constant_per_s": {"rev-vdW-DF2": [8.4, 9.2, 9.8], "r²SCAN+rVV10": [8.2, 9.0, 9.6], "optB88-vdW": [8.1, 9.0, 9.6], "RPBE": [7.5, 8.5, 9.2], "range": [0.9, 0.7, 0.6], "range_without_RPBE": [0.3, 0.2, 0.2]}}, "backward": {"rev-vdW-DF2_zero_point_change_to_the_top_eV": -0.04, "rev-vdW-DF2_prefactor_over_the_top_at_300_°C_per_s": "5.7e+12", "log10_rate_constant_per_s": {"rev-vdW-DF2": [8.9, 9.6, 10.1], "r²SCAN+rVV10": [9.3, 9.9, 10.4], "optB88-vdW": [8.0, 8.9, 9.5], "RPBE": [8.0, 8.9, 9.5], "range": [1.3, 1.0, 0.9], "range_without_RPBE": [1.3, 1.0, 0.9]}}}, "in_rev-vdW-DF2": {"apart": {"SiH3SiHSiH3*": "Si to 1 Mo and 1 Si (×2); H to 1 Mo (×3); Si to 1 Mo and 2 Si", "SiH3*": "Si to 1 Mo and 1 Si; H to 1 Mo", "SiH3SiH*": "Si to 1 Mo and 2 Si; H to 1 Mo (×2); Si to 1 Mo and 1 Si"}, "along_the_path": {"before": {"eV_against_the_top_on_the_structures_mesh": -0.31, "parting_Si1–Si5_Å": 2.72, "bonded": "Si to 1 Mo and 1 Si (×2); H to 1 Mo (×3); Si to 1 Mo and 2 Si"}, "top": {"eV_against_the_top_on_the_structures_mesh": 0.0, "parting_Si1–Si5_Å": 3.32, "bonded": "Si to 1 Mo and 2 Si (×2); H to 1 Mo (×3); Si to 1 Mo and 1 Si"}, "after": {"eV_against_the_top_on_the_structures_mesh": -0.36, "parting_Si1–Si5_Å": 3.79, "bonded": "Si to 1 Mo and 1 Si (×2); H to 1 Mo (×3); Si to 2 Mo and 2 Si"}}, "at_the_top": {"bonds_to_the_slab_Å": {"Si1–Mo(s)": [2.46], "Si1–Si(s)": [2.67, 2.75], "H2–Mo(s)": [1.86], "Si5–Si(s)": [2.34, 2.38], "Si5–Mo(s)": [2.65], "H6–Mo(s)": [1.8], "Si7–Mo(s)": [2.54], "Si7–Si(s)": [2.56], "H9–Mo(s)": [1.82]}, "own_bonds_Å": {"Si1–H2": 1.68, "Si1–H3": 1.5, "Si1–H4": 1.5, "Si5–Si7": 2.6, "Si7–H8": 1.5, "Si7–H9": 1.75, "Si7–H10": 1.5}, "bader_charge_e": -0.45, "bader_charges_e": {"Si1": 1.69, "Si5": 0.13, "Si7": 1.65}, "work_function_eV": {"clean": 4.45, "with_it": 4.5}, "d_band_centre_of_the_bonded_atoms_when_clean_eV": -0.11, "largest_move_of_a_slab_atom_Å": 0.19, "wavenumbers_cm-1": "162i 116 123 141 177 260 278 295 300 324 361 373 400 442 450 567 612 635 692 864 942 964 1150 1441 1525 1535 2073 2085 2099 2105", "structure_Å": "Si1 0.00 0.00 2.09; H2 -0.24 -1.62 1.73; H3 -1.08 0.25 3.10; H4 1.29 0.03 2.87; Si5 -2.03 2.61 1.78; H6 -3.90 2.10 1.74; Si7 -2.61 5.13 2.13; H8 -1.41 5.49 2.95; H9 -3.14 6.74 1.72; H10 -3.75 4.76 3.03; Si(s) 1.40 0.95 0.03; Si(s) -1.24 1.27 -0.01; Mo(s) -0.36 -1.14 -0.07; Si(s) -2.05 4.01 -0.09; Mo(s) -3.80 1.86 -0.04; Mo(s) -2.96 6.36 -0.06"}}, "run_times": ["a search for a fragment's poses with the learned potential PET-MAD (94 atoms): 775 s on 16 vCPUs (Intel Xeon).", "a search for a step's saddles with the learned potential PET-MAD (94 atoms): 1,154 s on 16 vCPUs (Intel Xeon).", "rev-vdW-DF2 search for a saddle and its ends in our DFT code, with the learned potential PET-MAD choosing the steps (94 atoms): 373 s on 16 vCPUs (AMD EPYC).", "rev-vdW-DF2 relaxation of a slab in our DFT code (84 atoms): 23 s on 16 vCPUs (AMD EPYC).", "rev-vdW-DF2 single point on a slab in our DFT code, with a search for lower electronic states, 3 runs (84 to 94 atoms): 35 to 324 s each on 16 vCPUs (AMD EPYC, Intel Xeon).", "r²SCAN+rVV10 single point on a slab in our DFT code, with a search for lower electronic states, 2 runs (84 to 94 atoms): 165 to 251 s each on 16 vCPUs (AMD EPYC, Intel Xeon).", "optB88-vdW single point on a slab in our DFT code, with a search for lower electronic states, 2 runs (84 to 94 atoms): 50 to 63 s each on 16 vCPUs (Intel Xeon).", "RPBE single point on a slab in our DFT code, with a search for lower electronic states, 2 runs (84 to 94 atoms): 26 to 101 s each on 16 vCPUs (AMD EPYC, Intel Xeon).", "searches for saddles and their ends with a learned potential, and not DFT (94 atoms): 33 s on one shared H100.", "rev-vdW-DF2 force constants of an adsorbate by finite differences in our DFT code, 2 runs (94 atoms): 619 to 623 s each on 16 vCPUs (AMD EPYC, Intel Xeon)."]}